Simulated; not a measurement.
{"formula": "TaCoSn", "space_group": "F-43m", "property": "vacancy", "of": {"defect": "Ta vacancy", "charge": 0}, "method": {"name": "r²SCAN supercell, relaxed in a fixed cell", "program": "dft", "known_error": "In 25 pure metals the vacancy's energy was 0.3 eV from the measured one on average and up to 1.1 eV off, and five vacancies other than O's in compounds with a gap were 0.2 to 1.1 eV too low; no alloy or metallic compound was checked, and of magnetic compounds only two oxides, whose O vacancies were 0.3 and 0.9 eV too high."}, "notes": ["It is in a supercell of 60 atoms that repeats every 11.1 Å.", "In the compound the chemical potential of Ta is at most its element's, and wherever it is lower, the vacancy costs less by as much.", "Only the neutral defect was calculated, though in a crystal with a gap a charged one may cost less.", "The values leave out spin–orbit coupling.", "The remaining notes are on the crystal's structure and ground state.", "In an intermetallic compound, boride, carbide or silicide of a transition metal, the gap in r²SCAN can be too wide as well as too narrow."], "structure": {"cell": {"a": 5.919}, "sites": [["Ta", "4a", 0, 0, 0], ["Co", "4c", 0.25, 0.25, 0.25], ["Sn", "4b", 0.5, 0.5, 0.5]], "relaxed_in": "r²SCAN", "starting_structure": "a calculated one from the Materials Cloud three-dimensional crystals database, as copied in the data set Massive Atomic Diversity"}, "values": {"formation_energy_with_its_atom_put_in_its_element_eV": 4.05, "the_same_with_no_atom_moved_eV": 4.12, "element_as": "bcc Ta (space group Im-3m)", "change_of_net_moment_muB": 1.0}, "ground_state": {"method": "r²SCAN", "program": "dft", "energy_above_hull_meV_per_atom": 0, "magnetic_order": "none"}, "notes_on_the_results": {"notes": ["Relaxing moves the nearest atoms: 4 Co by 0.01 Å outwards; 6 Sn by 0.02 Å inwards.", "The crystal's gap in r²SCAN is 1.21 eV, and the vacancy leaves 1.0 electrons in it, about 0.3 eV above the valence band, and 2.0 empty states in it, about 0.3 eV above the valence band, and 3.0 empty states in it, about 0.8 eV above the valence band.", "A learned potential (PET-OMat) gave DFT its first guess, and found no other low minimum by pushing the atoms around this vacancy."]}, "run_times": {"this_property": ["The learned potential PET-OMat, relaxations of a supercell with a vacancy (59 atoms, 1 defect position): 29 s on 16 vCPUs (Intel Xeon).", "r²SCAN relaxation in a fixed cell, 3 runs (2×2×2 k-mesh): from 22 s (60 atoms, 4 steps) to 40 s (59 atoms, spin-polarised, 4 steps) on 16 vCPUs (AMD EPYC), summing to 92 s.", "r²SCAN single point, 4 runs (59 atoms, spin-polarised): from 23 s (2×2×2 k-mesh) to 77 s (3×3×3 k-mesh) on 16 vCPUs (AMD EPYC), summing to 2.7 min.", "r²SCAN single point, 2 runs (3 atoms): 5 s (160 k-points) and 7 s (540 k-points) on 4 vCPUs (AMD EPYC).", "Together these used 76 vCPU-minutes.", "Its runs, timed or not, include those on the perfect crystal, but not any shared ones behind its element's energy."]}}